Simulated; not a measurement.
{"material": "Pb(001) on HfO₂(100) (polar orthorhombic hafnia structure)", "family": "metal films on oxides and halides", "design": {"metal": "Pb(001)", "substrate": "o-HfO2(100)"}, "interface": "Pb(001) on HfO₂(100) (polar orthorhombic hafnia structure)", "metal_structure": "fcc", "model": "A clean film on a clean face, at 0 K. It is strained to a common cell with at least six of its atoms to a layer, and never to a smaller one or a multiple of that, even where the two lattices match, so it usually meets the face at many different sites. The work of adhesion is the work to part them, or twice the metal's surface energy if that is less. The contact angle follows from it by the Young–Dupré equation.", "method": "r²SCAN+rVV10 with PAW at 450 eV, in the DFT code. The learned potential PET-MAD searched for the face's reconstruction and the film's placing, and DFT relaxed the lowest that it found, with the ceramic's lower half held and the film's outer layers rigid. There is no dipole correction. Each material's crystal and surface energy, and an insulator's band edges, were calculated once beforehand, and aren't among this design's timed runs.", "check_against_measurements": {"summary": "The work of adhesion was compared with published wetting, mostly read at second hand (Harding 1970, Ogino 1973, Li 1992, Gladkikh 2015, and others). Nearly all is of liquid drops, whose works were divided by 0.78, the median ratio of the liquids' measured tensions to the calculated surface energies. On 46 pairs, changes were 0.73 J/m² off, against 0.84 for predicting none, but changes of substrate alone were no better than predicting none, and Fe, Co and Ni on silica came out about 1 J/m² too low. So the least change is supported only for a change of metal. A single contact angle, fitted to all pairs, does better, at 0.60. Pairs that reacted in the laboratory were left out, though some are allowed here, such as Ti on MgO. The angle was not scored, and the height and the barrier are unchecked. Three pairs that were found later, on Y₂O₃ and BaTiO₃, were missed by 0.4 to 0.6 J/m², and leave those figures nearly as they are. Only 16 of the listed crystals were compared, so the rest are unchecked, as are films of Sb, Bi and compounds.", "properties": {"work of adhesion": {"bar": "missed, with an error in a change of 0.73 J/m² where at most 0.45 was allowed, and 73% of signs right where 80% were needed", "least_change_taken_as_resolved": "0.8 J/m²"}}, "failed": {"a work of adhesion's change between two substrates": "an error in a change of 0.68 J/m², against a bar of 0.45 and 0.60 for predicting no change"}}, "known_limit": "The work to part is the strained film's, while the metal's surface energy is the unstrained one. The contact angle, the cap on the work of adhesion and any interface energy therefore mix the two, and may be biased where the strain changes the film's area by over 5%, as it does in this cell. The size of that bias wasn't calculated.", "work_of_adhesion_J_per_m2": 0.38, "work_to_part_J_per_m2": 0.38, "work_to_part_before_sides_relax_J_per_m2": 0.39, "work_to_part_by_PET_MAD_J_per_m2": 0.29, "given_back_as_sides_relax_J_per_m2": {"film": 0.01, "ceramic": 0.01}, "contact_angle_degrees": 101, "metal_surface_energy_J_per_m2": 0.47, "ceramic_surface_energy_mean_of_both_faces_J_per_m2": 1.98, "first_layer_above_highest_ceramic_atom_angstrom": 2.84, "first_layer_to_nearest_ceramic_atom": {"Pb–O": {"least_angstrom": 2.97, "mean_angstrom": 3.29, "film_atoms": 9, "film_atoms_near_the_least": 5, "near_means_within_angstrom": 0.35}, "Pb–Hf": {"least_angstrom": 3.92, "mean_angstrom": 4.12, "film_atoms": 9, "film_atoms_near_the_least": 5, "near_means_within_angstrom": 0.35}}, "in_the_top_angstrom_of_a_cell_of_the_bare_face": "2 O and 1 Hf", "area_angstrom2": 101.3, "film_principal_strains": [-0.0399, -0.045], "angle_as_laid_between_film_shortest_in_plane_bond_and_face_shortest_repeat_degrees": 0.0, "k_mesh": [3, 3, 1], "electron_barrier_with_HSE06_edges_eV": 1.48, "ceramic_HSE06_gap_on_its_mesh_eV": 6.14, "barrier_range_over_the_middle_atoms_eV": 0.26, "barrier_definition": "The bulk's HSE06 conduction edge, lined up on the electrostatic potential at the slab's middle atoms, less the slab's r²SCAN+rVV10 Fermi level. The range is the span of those atoms' line-ups. That span is between single sites of a thin, relaxed slab, and isn't the mean's error. In 173 test designs the innermost atoms alone moved the mean by at most about 0.25 eV.", "bulk_HSE06_and_r2SCAN_edges_seconds_on_16_CPUs": 103, "crystals": ["HfO₂ is indexed in Pca21, with a = 5.230 Å, b = 5.018 Å, c = 5.045 Å, as DFT relaxed it. It started from the Materials Project's entry mp-685097, which PET-MAD relaxed first."], "structure_relaxed_by_PET_MAD": {"cell_angstrom": [[10.036, 0.0, 0.0], [0.0, 10.09, 0.0], [0.0, 0.0, 31.785]], "elements": ["O", "O", "O", "O", "O", "O", "O", "O", "Hf", "Hf", "Hf", "Hf", "Hf", "Hf", "Hf", "Hf", "O", "O", "O", "O", "O", "O", "O", "O", "O", "O", "O", "O", "O", "O", "O", "O", "Hf", "Hf", "Hf", "Hf", "Hf", "Hf", "Hf", "Hf", "O", "O", "O", "O", "O", "O", "O", "O", "O", "O", "O", "O", "O", "O", "O", "O", "Hf", "Hf", "Hf", "Hf", "Hf", "Hf", "Hf", "Hf", "O", "O", "O", "O", "O", "O", "O", "O", "O", "O", "O", "O", "O", "O", "O", "O", "Hf", "Hf", "Hf", "Hf", "Hf", "Hf", "Hf", "Hf", "O", "O", "O", "O", "O", "O", "O", "O", "Pb", "Pb", "Pb", "Pb", "Pb", "Pb", "Pb", "Pb", "Pb", "Pb", "Pb", "Pb", "Pb", "Pb", "Pb", "Pb", "Pb", "Pb", "Pb", "Pb", "Pb", "Pb", "Pb", "Pb", "Pb", "Pb", "Pb", "Pb", "Pb", "Pb", "Pb", "Pb", "Pb", "Pb", "Pb", "Pb"], "positions_angstrom": [[5.047, 1.264, 5.5], [5.047, 6.309, 5.5], [0.029, 1.264, 5.5], [0.029, 6.309, 5.5], [2.472, 3.974, 5.725], [2.472, 9.019, 5.725], [7.49, 3.974, 5.725], [7.49, 9.019, 5.725], [1.206, 2.541, 6.446], [1.206, 7.586, 6.446], [6.223, 2.541, 6.446], [6.223, 7.586, 6.446], [3.811, 5.145, 6.627], [3.811, 0.1, 6.627], [8.829, 5.145, 6.627], [8.829, 0.1, 6.627], [2.745, 1.667, 7.285], [2.745, 6.712, 7.285], [7.763, 1.667, 7.285], [7.763, 6.712, 7.285], [0.121, 3.818, 7.59], [0.121, 8.863, 7.59], [5.139, 3.818, 7.59], [5.139, 8.863, 7.59], [0.131, 1.307, 8.073], [0.131, 6.352, 8.073], [5.148, 1.307, 8.073], [5.148, 6.352, 8.073], [2.789, 4.288, 8.456], [2.789, 9.333, 8.456], [7.807, 4.288, 8.456], [7.807, 9.333, 8.456], [3.814, 2.564, 9.026], [3.814, 7.609, 9.026], [8.832, 2.564, 9.026], [8.832, 7.609, 9.026], [1.154, 5.08, 9.335], [1.154, 0.035, 9.335], [6.172, 5.08, 9.335], [6.172, 0.035, 9.335], [2.147, 1.83, 9.875], [2.147, 6.874, 9.875], [7.165, 1.83, 9.875], [7.165, 6.874, 9.875], [4.814, 3.781, 10.414], [4.814, 8.826, 10.414], [9.832, 3.781, 10.414], [9.832, 8.826, 10.414], [4.814, 1.258, 10.576], [4.814, 6.303, 10.576], [9.832, 1.258, 10.576], [9.832, 6.303, 10.576], [2.167, 4.306, 11.106], [2.167, 9.353, 11.107], [7.184, 4.308, 11.111], [7.185, 9.355, 11.112], [1.164, 2.552, 11.62], [1.16, 7.598, 11.62], [6.181, 2.55, 11.621], [6.178, 7.595, 11.619], [3.828, 5.062, 11.936], [3.823, 0.022, 11.937], [8.845, 5.064, 11.937], [8.843, 0.024, 11.941], [2.755, 1.712, 12.57], [2.753, 6.752, 12.565], [7.777, 1.72, 12.575], [7.776, 6.761, 12.567], [0.109, 3.785, 12.937], [0.109, 8.836, 12.939], [5.134, 3.786, 12.939], [5.132, 8.837, 12.936], [0.098, 1.255, 13.426], [0.1, 6.302, 13.404], [5.118, 1.255, 13.417], [5.12, 6.301, 13.404], [2.736, 4.162, 13.71], [2.731, 9.208, 13.715], [7.758, 4.173, 13.73], [7.756, 9.218, 13.73], [3.78, 2.574, 14.327], [3.773, 7.613, 14.317], [8.796, 2.576, 14.331], [8.79, 7.614, 14.317], [1.19, 5.033, 14.528], [1.185, -0.023, 14.543], [6.196, 5.028, 14.537], [6.185, -0.036, 14.539], [2.471, 1.397, 15.312], [2.454, 6.454, 15.304], [7.464, 1.414, 15.32], [7.453, 6.475, 15.309], [5.004, 3.758, 15.522], [5.019, 8.759, 15.512], [0.015, 3.741, 15.518], [0.032, 8.741, 15.522], [10.479, 14.455, 18.253], [10.46, 11.12, 18.33], [10.464, 17.855, 18.162], [7.164, 14.438, 18.344], [7.143, 11.118, 18.155], [7.128, 17.812, 18.228], [13.851, 14.44, 18.24], [13.82, 11.086, 18.241], [13.814, 17.811, 18.333], [12.151, 16.134, 20.799], [12.169, 12.778, 20.794], [12.144, 9.406, 20.809], [8.818, 16.155, 20.789], [8.809, 12.771, 20.844], [8.796, 9.406, 20.743], [5.465, 16.128, 20.822], [5.462, 12.754, 20.766], [5.47, 9.414, 20.765], [10.474, 14.467, 23.808], [10.474, 11.104, 23.808], [10.474, 17.83, 23.808], [7.129, 14.467, 23.808], [7.129, 11.104, 23.808], [7.129, 17.83, 23.808], [13.819, 14.467, 23.808], [13.819, 11.104, 23.808], [13.819, 17.83, 23.808], [12.147, 16.149, 26.285], [12.147, 12.786, 26.285], [12.147, 9.422, 26.285], [8.801, 16.149, 26.285], [8.801, 12.786, 26.285], [8.801, 9.422, 26.285], [5.456, 16.149, 26.285], [5.456, 12.786, 26.285], [5.456, 9.422, 26.285]]}, "structure_relaxed_by_DFT": {"cell_angstrom": [[10.036, 0.0, 0.0], [0.0, 10.09, 0.0], [0.0, 0.0, 31.785]], "elements": ["O", "O", "O", "O", "O", "O", "O", "O", "Hf", "Hf", "Hf", "Hf", "Hf", "Hf", "Hf", "Hf", "O", "O", "O", "O", "O", "O", "O", "O", "O", "O", "O", "O", "O", "O", "O", "O", "Hf", "Hf", "Hf", "Hf", "Hf", "Hf", "Hf", "Hf", "O", "O", "O", "O", "O", "O", "O", "O", "O", "O", "O", "O", "O", "O", "O", "O", "Hf", "Hf", "Hf", "Hf", "Hf", "Hf", "Hf", "Hf", "O", "O", "O", "O", "O", "O", "O", "O", "O", "O", "O", "O", "O", "O", "O", "O", "Hf", "Hf", "Hf", "Hf", "Hf", "Hf", "Hf", "Hf", "O", "O", "O", "O", "O", "O", "O", "O", "Pb", "Pb", "Pb", "Pb", "Pb", "Pb", "Pb", "Pb", "Pb", "Pb", "Pb", "Pb", "Pb", "Pb", "Pb", "Pb", "Pb", "Pb", "Pb", "Pb", "Pb", "Pb", "Pb", "Pb", "Pb", "Pb", "Pb", "Pb", "Pb", "Pb", "Pb", "Pb", "Pb", "Pb", "Pb", "Pb"], "positions_angstrom": [[5.047, 1.264, 5.5], [5.047, 6.309, 5.5], [0.029, 1.264, 5.5], [0.029, 6.309, 5.5], [2.472, 3.974, 5.725], [2.472, 9.019, 5.725], [7.49, 3.974, 5.725], [7.49, 9.019, 5.725], [1.206, 2.541, 6.446], [1.206, 7.586, 6.446], [6.223, 2.541, 6.446], [6.223, 7.586, 6.446], [3.811, 5.145, 6.627], [3.811, 0.1, 6.627], [8.829, 5.145, 6.627], [8.829, 0.1, 6.627], [2.745, 1.667, 7.285], [2.745, 6.712, 7.285], [7.763, 1.667, 7.285], [7.763, 6.712, 7.285], [0.121, 3.818, 7.59], [0.121, 8.863, 7.59], [5.139, 3.818, 7.59], [5.139, 8.863, 7.59], [0.131, 1.307, 8.073], [0.131, 6.352, 8.073], [5.148, 1.307, 8.073], [5.148, 6.352, 8.073], [2.789, 4.288, 8.456], [2.789, 9.333, 8.456], [7.807, 4.288, 8.456], [7.807, 9.333, 8.456], [3.814, 2.564, 9.026], [3.814, 7.609, 9.026], [8.832, 2.564, 9.026], [8.832, 7.609, 9.026], [1.154, 5.08, 9.335], [1.154, 0.035, 9.335], [6.172, 5.08, 9.335], [6.172, 0.035, 9.335], [2.147, 1.83, 9.875], [2.147, 6.874, 9.875], [7.165, 1.83, 9.875], [7.165, 6.874, 9.875], [4.814, 3.781, 10.414], [4.814, 8.826, 10.414], [9.832, 3.781, 10.414], [9.832, 8.826, 10.414], [4.814, 1.258, 10.576], [4.814, 6.303, 10.576], [9.832, 1.258, 10.576], [9.832, 6.303, 10.576], [2.162, 4.324, 11.087], [2.161, 9.368, 11.089], [7.179, 4.323, 11.087], [7.179, 9.369, 11.09], [1.156, 2.554, 11.654], [1.153, 7.6, 11.655], [6.173, 2.553, 11.654], [6.171, 7.598, 11.654], [3.815, 5.074, 11.962], [3.811, 0.032, 11.962], [8.831, 5.074, 11.96], [8.83, 0.032, 11.962], [2.792, 1.758, 12.527], [2.789, 6.801, 12.528], [7.81, 1.759, 12.529], [7.809, 6.803, 12.526], [0.124, 3.815, 12.915], [0.121, 8.862, 12.918], [5.146, 3.816, 12.917], [5.141, 8.862, 12.918], [0.125, 1.277, 13.406], [0.124, 6.322, 13.4], [5.142, 1.277, 13.404], [5.142, 6.321, 13.407], [2.734, 4.188, 13.696], [2.728, 9.236, 13.706], [7.754, 4.192, 13.7], [7.75, 9.237, 13.705], [3.808, 2.61, 14.348], [3.802, 7.653, 14.345], [8.825, 2.61, 14.348], [8.818, 7.651, 14.342], [1.207, 5.061, 14.565], [1.197, 0.015, 14.58], [6.222, 5.052, 14.572], [6.21, 0.004, 14.572], [2.477, 1.449, 15.26], [2.47, 6.496, 15.264], [7.485, 1.456, 15.262], [7.479, 6.506, 15.261], [5.022, 3.759, 15.488], [5.032, 8.787, 15.489], [0.016, 3.752, 15.481], [0.027, 8.77, 15.492], [10.481, 14.482, 18.353], [10.481, 11.097, 18.34], [10.472, 17.81, 18.29], [7.133, 14.465, 18.369], [7.135, 11.092, 18.278], [7.118, 17.826, 18.326], [13.796, 14.476, 18.341], [13.845, 11.081, 18.322], [13.805, 17.812, 18.391], [12.142, 16.141, 20.776], [12.151, 12.769, 20.75], [12.14, 9.412, 20.783], [8.797, 16.149, 20.763], [8.8, 12.769, 20.752], [8.805, 9.41, 20.718], [5.455, 16.136, 20.799], [5.457, 12.774, 20.723], [5.459, 9.414, 20.74], [10.477, 14.458, 23.584], [10.477, 11.095, 23.584], [10.477, 17.821, 23.584], [7.131, 14.458, 23.584], [7.131, 11.095, 23.584], [7.131, 17.821, 23.584], [13.822, 14.458, 23.584], [13.822, 11.095, 23.584], [13.822, 17.821, 23.584], [12.149, 16.14, 26.061], [12.149, 12.776, 26.061], [12.149, 9.413, 26.061], [8.804, 16.14, 26.061], [8.804, 12.776, 26.061], [8.804, 9.413, 26.061], [5.459, 16.14, 26.061], [5.459, 12.776, 26.061], [5.459, 9.413, 26.061]]}, "run_times": ["search of a film's placings with PET-MAD (132 atoms): 182 s on 16 vCPUs (AMD EPYC).", "r²SCAN+rVV10 relaxation of a slab, 5 runs (36 to 132 atoms): 48 to 343 s each on 16 vCPUs (AMD EPYC, Intel Xeon).", "r²SCAN+rVV10 levels of a slab (132 atoms): 209 s on 16 vCPUs (Intel Xeon)."]}